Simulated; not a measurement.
{"formula": "BaSnV2O8", "space_group": "C2/m", "property": "Seebeck coefficient against doping and temperature", "of": {"carriers": "holes"}, "method": {"name": "Boltzmann equation at a constant relaxation time, on HSE06's bands with spin–orbit coupling, as our own script fitted them to its levels and r²SCAN's", "program": "The DFT code and BoltzTraP2 26.3.1", "known_error": "In our only tests with gaps over 1 eV in r²SCAN, on three oxides and TiCoSb, whose gaps reach 2.2 eV, it fell short of all 14 measured coefficients, typically by a third."}, "notes": ["BoltzTraP2 interpolated the bands from 296 k-points that symmetry leaves distinct, and misses further points near the edges by about 1 meV.", "Each mass is that of one parabolic band with as many holes and the same conductivity or Seebeck coefficient.", "The values without an axis are for grains of all orientations side by side. In so low a symmetry the axes are the conductivity's principal ones, which are found anew at each doping and temperature.", "While one sign of carrier conducts, the coefficient depends on how the relaxation time changes with energy, and not on its length. The second set of values has scattering in proportion to the density of states, which in doped crystals missed measurements by more, nearly always falling short, and sometimes had the wrong sign.", "Doping only moves the Fermi level in the static crystal's bands, which is crude at 10²¹ per cm³. Phonon drag and polarons are left out, and whether the crystal can be so doped or so heated isn't calculated.", "The remaining notes are on the crystal's structure and ground state.", "In our tests on thirteen oxides of pentavalent V, the gap in r²SCAN was from 13% narrower than the measured one to 30% wider, and more often wider."], "caution": "Some of these results are doubtful; see the notes after them.", "values": {"net_doping_per_cm3": [1e+18, 1e+19, 1e+20, 1e+21], "seebeck_coefficient_microvolt_per_K": {"300 K": [655, 457, 263, 97], "600 K": [743, 545, 348, 162], "900 K": [794, 596, 398, 206]}, "seebeck_coefficient_with_scattering_by_density_of_states_microvolt_per_K": {"300 K": [596, 399, 210, 57], "600 K": [686, 488, 291, 106], "900 K": [735, 537, 339, 147]}, "seebeck_coefficient_by_axis_microvolt_per_K": {"best conducting": {"300 K": [658, 460, 265, 98], "600 K": [745, 547, 350, 163], "900 K": [792, 593, 396, 202]}, "second": {"300 K": [641, 444, 250, 93], "600 K": [732, 534, 337, 156], "900 K": [790, 592, 395, 206]}, "third": {"300 K": [664, 466, 273, 98], "600 K": [752, 553, 356, 165], "900 K": [818, 620, 423, 234]}}, "conductivity_over_relaxation_time_1e18_per_ohm_m_s": {"300 K": [0.011, 0.11, 1.1, 9.7], "600 K": [0.0092, 0.092, 0.91, 8.2], "900 K": [0.0072, 0.072, 0.72, 6.6]}, "conductivity_over_relaxation_time_by_axis_1e18_per_ohm_m_s": {"best conducting": {"300 K": [0.023, 0.23, 2.3, 21], "600 K": [0.02, 0.2, 2.0, 18], "900 K": [0.016, 0.16, 1.6, 14]}, "second": {"300 K": [0.0069, 0.069, 0.66, 5.3], "600 K": [0.0052, 0.052, 0.51, 4.4], "900 K": [0.0039, 0.039, 0.39, 3.5]}, "third": {"300 K": [0.0028, 0.028, 0.28, 2.8], "600 K": [0.0025, 0.025, 0.25, 2.3], "900 K": [0.0021, 0.021, 0.21, 2.0]}}, "fermi_level_below_the_valence_band_top_eV": {"300 K": [-0.13, -0.07, -0.01, 0.09], "600 K": [-0.32, -0.21, -0.08, 0.06], "900 K": [-0.55, -0.37, -0.19, 0.01]}, "conductivity_mass_in_electron_masses": {"300 K": [2.6, 2.6, 2.6, 2.9], "600 K": [3.1, 3.1, 3.1, 3.4], "900 K": [3.9, 3.9, 3.9, 4.3]}, "seebeck_mass_in_electron_masses": {"300 K": [3.5, 3.5, 3.5, 3.5], "600 K": [3.5, 3.5, 3.5, 3.4], "900 K": [3.4, 3.4, 3.4, 3.4]}, "highest_power_factor_over_relaxation_time_1e10_W_per_m_K2_s": {"300 K": 10, "600 K": 22, "900 K": 28}, "doping_at_that_power_factor_per_cm3": {"300 K": 4e+20, "600 K": 1e+21, "900 K": 1e+21}, "seebeck_coefficient_at_that_power_factor_microvolt_per_K": {"300 K": 148, "600 K": 165, "900 K": 206}, "gap_of_these_bands_eV": 4.84}, "structure": {"cell": {"a": 8.68, "b": 5.67, "c": 7.754, "beta": 93.83}, "sites": [["Ba", "2a", 0, 0, 0], ["Sn", "2c", 0, 0, 0.5], ["V", "4i", 0.3736, 0, 0.7109], ["O", "4i", 0.2324, 0, 0.55], ["O", "4i", 0.3087, 0, 0.9066], ["O", "8j", 0.0158, 0.2444, 0.3065]], "relaxed_in": "r²SCAN", "starting_structure": "a calculated one, made by putting other elements into a structure from the Materials Project or the Crystallography Open Database and relaxing it with the learned potential PET-OMat"}, "ground_state": {"method": "r²SCAN", "program": "dft", "energy_above_hull_meV_per_atom": 0, "magnetic_order": "none"}, "notes_on_the_results": {"notes": ["The bands are r²SCAN's, corrected by a fit to HSE06's own levels at 43 k-points. Near the edges the fit misses a point that is left out of it by about 2 meV, on average.", "The bands have a gap of 4.84 eV, against a gap of 3.68 eV in r²SCAN with spin–orbit coupling.", "Within 0.3 eV of their top, the valence bands have maxima at the zone-boundary point k = (0, 0, 0.5) (one valley), at Γ (one valley, 0.18 eV lower) and at a point near k = (0.95, 0.17, −0.44) (2 valleys, 0.30 eV lower). Here k is in the reciprocal axes of the conventional cell. Valleys with a barrier of under 15 meV between them count as one.", "The highest power factor is sought among the dopings of 10¹⁷ to 10²¹ per cm³ that give the coefficient the carriers' own sign, and leave the Fermi level within 0.5 eV of the gap. At 900 K it is still rising at one of those limits."]}, "run_times": {"this_property": ["r²SCAN+SOC single point with band energies, 5 runs (12 atoms, 48 k-points): from 9 s (bands at 11 k-points) to 31 s (bands at 133 k-points) on 16 vCPUs (AMD EPYC), summing to 89 s.", "Gaussian-process model of a hybrid's correction to the bands, 3 runs: 2 to 3 s each on 4 vCPUs (AMD EPYC), summing to 8 s.", "HSE06+SOC single point with band energies, 2 runs (12 atoms, 24 k-points, light settings): 70 s (bands at 18 k-points) and 79 s (bands at 14 k-points) on 16 vCPUs (AMD EPYC).", "BoltzTraP2, band interpolation and Boltzmann transport (12 atoms, 13 bands, 296 irreducible k-points): 6 s on 4 vCPUs (AMD EPYC).", "BoltzTraP2, band interpolation and search for valleys (12 atoms, 13 bands, 296 irreducible k-points): 3 s on 4 vCPUs (AMD EPYC).", "Together these used 65 vCPU-minutes."]}}